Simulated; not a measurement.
{"formula": "NbSe3", "space_group": "P2_1/m", "property": "electric field gradients and quadrupole couplings", "method": {"name": "r²SCAN+rVV10", "program": "dft", "known_error": "In our tests on 74 crystals, 83 quadrupole couplings of various elements lay typically 10% from the measured ones, and within 25% four times in five, though small ones can be far off."}, "notes": ["The gradients are for atoms at rest. Vzz is the tensor's principal value of largest size. A coupling is the size of eQVzz/h, for the isotope's tabulated quadrupole moment Q (Stone, IAEA, INDC(NDS)-0833, 2021). A site's number counts its element's sites in the structure's order."], "caution": "Some of these results are doubtful; see the notes after them.", "structure": {"cell": {"a": 10.09, "b": 3.494, "c": 15.584, "beta": 108.19}, "sites": [["Nb", "2e", 0.0354, 0.25, 0.3826], ["Nb", "2e", 0.334, 0.25, 0.0391], ["Nb", "2e", 0.3882, 0.25, 0.7066], ["Se", "2e", 0.1234, 0.25, 0.5672], ["Se", "2e", 0.4063, 0.25, 0.2242], ["Se", "2e", 0.4617, 0.25, 0.906], ["Se", "2e", 0.5809, 0.25, 0.4124], ["Se", "2e", 0.7549, 0.25, 0.5857], ["Se", "2e", 0.7787, 0.25, 0.2517], ["Se", "2e", 0.828, 0.25, 0.0752], ["Se", "2e", 0.8391, 0.25, 0.9251], ["Se", "2e", 0.934, 0.25, 0.7368]], "relaxed_in": "r²SCAN+rVV10", "starting_structure": "a measured one from the Crystallography Open Database"}, "values": {"sites": {"Nb1": {"Vzz_1e21_V_per_m2": -1.91, "asymmetry": 0.83, "Vzz_axis": "at 49° to its shortest bond (to Se)", "isotope": "93Nb", "quadrupole_coupling_size_MHz": 14.7, "highest_NQR_line_MHz": 2.32}, "Nb2": {"Vzz_1e21_V_per_m2": -2.75, "asymmetry": 0.11, "Vzz_axis": "at 42° to its shortest bond (to Se)", "isotope": "93Nb", "quadrupole_coupling_size_MHz": 21.3, "highest_NQR_line_MHz": 3.54}, "Nb3": {"Vzz_1e21_V_per_m2": -4.59, "asymmetry": 0.94, "Vzz_axis": "along b", "isotope": "93Nb", "quadrupole_coupling_size_MHz": 35.5, "highest_NQR_line_MHz": 5.48}, "Se1": {"Vzz_1e21_V_per_m2": 6.86, "asymmetry": 0.28}, "Se2": {"Vzz_1e21_V_per_m2": 11.1, "asymmetry": 0.91}, "Se3": {"Vzz_1e21_V_per_m2": 6.83, "asymmetry": 0.14}, "Se4": {"Vzz_1e21_V_per_m2": 11.6, "asymmetry": 0.5}, "Se5": {"Vzz_1e21_V_per_m2": 44.8, "asymmetry": 0.06}, "Se6": {"Vzz_1e21_V_per_m2": 3.98, "asymmetry": 0.26}, "Se7": {"Vzz_1e21_V_per_m2": 42.6, "asymmetry": 0.05}, "Se8": {"Vzz_1e21_V_per_m2": 30.2, "asymmetry": 0.12}, "Se9": {"Vzz_1e21_V_per_m2": 16.9, "asymmetry": 0.25}}}, "ground_state": {"method": "r²SCAN+rVV10", "program": "dft", "energy_above_hull_meV_per_atom": 0, "magnetic_order": "none"}, "notes_on_the_results": {"notes": ["By Löwdin's projections, Nb1's d orbitals hold 4.05 electrons, and dxy + dx²−y² − (dxz + dyz)/2 − dz² is 0.00, with z along the axis of Vzz; Nb2's d orbitals hold 4.07 electrons, and dxy + dx²−y² − (dxz + dyz)/2 − dz² is −0.02, with z along the axis of Vzz; Nb3's d orbitals hold 3.96 electrons, and dxy + dx²−y² − (dxz + dyz)/2 − dz² is −0.11, with z along the axis of Vzz. These counts move charge from anions to cations, so they compare only between sites with like neighbours, and to about 0.03 electron. A positive imbalance makes Vzz more positive, but uneven p orbitals, which aren't counted, often outweigh it.", "At Se1, Se2, Se3, Se4, Se5, Se6, Se7, Se8 and Se9, a coarser mesh of k-points may change the gradient by up to a quarter, or by 0.04 × 10²¹ V/m² where it is small.", "Where the asymmetry is near 1, Vzz's sign and axis say little."]}, "run_times": {"this_property": ["r²SCAN+rVV10 single point with electric field gradients, 2 runs (24 atoms): 47 s (390 k-points) and 60 s (168 k-points) on 16 vCPUs (AMD EPYC).", "r²SCAN+rVV10 single point (24 atoms, 168 k-points): 65 s on 16 vCPUs (Intel Xeon).", "Together these used 46 vCPU-minutes."]}}